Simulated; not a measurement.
{"formula": "ZnSc2S4", "space_group": "Fd-3m", "property": "relaxed structure and ground state", "method": {"name": "LDA", "program": "dft", "in_general": "The crystal is relaxed with density functional theory in a plane-wave PAW code, using LDA, the local density approximation, with spin. DFT starts from a learned potential's guess (PET-MAD or PET-OMat) where that lies near the starting structure, and from the starting structure too where the guess goes far. A few collinear magnetic orders are tried wherever a moment survives, and the relaxation keeps the starting symmetry unless such an order lowers it. All this is at 0 K, for perfectly ordered crystals, without zero-point energy, spin–orbit coupling, a Hubbard U or long-range dispersion forces.", "caveats": ["Its PAW files were made for PBE, and in tests two programs' LDA formation energies typically differed by 0.01 eV per atom, and by 0.02 in oxides."]}, "values": {"volume_Å3_per_atom": 19.45, "density_g_per_cm3": 3.46, "formation_energy_eV_per_atom": -1.677, "band_gap_eV": 0.23, "least_direct_gap_eV": 0.23, "magnetic_order": "none"}, "structure": {"origin_choice": 2, "cell": {"a": 10.289}, "sites": [["Zn", "8a", 0.125, 0.125, 0.125], ["Sc", "16d", 0.5, 0.5, 0.5], ["S", "32e", 0.2541, 0.2541, 0.2541]], "relaxed_in": "LDA", "starting_structure": "a calculated one from the Materials Project", "before_relaxation": {"space_group": "Fd-3m", "origin_choice": 2, "cell": {"a": 10.5}, "sites": [["Zn", "8a", 0.125, 0.125, 0.125], ["Sc", "16d", 0.5, 0.5, 0.5], ["S", "32e", 0.2544, 0.2544, 0.2544]]}}, "notes_on_the_results": {"notes": ["Relaxed ZnSc₂S₄: space group Fd-3m, 14 atoms in the primitive cell, 19.45 Å³ per atom, 3.46 g/cm³", "Neighbours: Zn has 4 S at 2.30 Å [ZnS₄ tetrahedron]. Sc has 6 S at 2.53 Å [ScS₆ octahedron]. S has 1 Zn at 2.30 Å and 3 Sc at 2.53 Å. The shortest Sc–Sc distance is 3.64 Å.", "Formation energy: −1.677 eV per atom, from hcp Zn (space group P6_3/mmc), hcp Sc (space group P6_3/mmc) and orthorhombic S₈ (space group Fddd).", "Magnetism: no moments survive from a start with parallel spins.", "Band gap (LDA): 0.23 eV, direct, at Γ."]}, "run_times": {"this_calculation": ["LDA single point, 5 runs (14 atoms): from 3 s (4×4×4 k-mesh, light settings) to 5 s (6×6×6 k-mesh) on 4 vCPUs (AMD EPYC), summing to 21 s.", "LDA relaxation (14 atoms, 4×4×4 k-mesh, 5 steps): 7 s on 4 vCPUs (AMD EPYC).", "LDA single point with band energies, 3 runs (14 atoms, 5×5×5 k-mesh): from 3 s (bands at 2 k-points) to 7 s (bands at 32 k-points) on 4 vCPUs (AMD EPYC), summing to 13 s.", "Together these used 2.7 vCPU-minutes."]}}